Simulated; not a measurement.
{"material": "amorphous C₅₁Si₃₁N₁₈ at 2.903 g/cm³", "nominal_atomic_percent": {"C": 51.0, "N": 18.0, "Si": 31.0}, "how_its_cells_were_made": "Learned potentials (NEPs) cooled 6 melts of about 100 atoms (starting temperature 4400 to 4800 K) at 9.6 to 39 K/ps, at the stated density. Of several coolings of each, the amorphous one of lowest energy was annealed by the learned potential PET-MAD. The amorphous ones were 6 from NEP89. VASP, in r²SCAN+rVV10 without spin, then relaxed each glass's atoms at 0 K. Springs hindered gas molecules from forming while it was hot. The density is an input. So fast a quench leaves far more dangling bonds than a real film has, and the composition may really crystallise or unmix.", "cell": "Number 5 of 6. One cell's values scatter about the glass's.", "atoms_in_the_cell": {"C": 51, "N": 18, "Si": 31}, "structure": {"method": "A learned potential's quench, last relaxed in r²SCAN+rVV10 by our DFT code.", "cubic_cell_side_angstrom": 9.975, "positions_angstrom": {"C": [[2.0, 0.38, 5.07], [9.63, 2.42, 0.28], [1.87, 8.23, 4.22], [3.12, 8.5, 6.4], [2.6, 5.28, 4.45], [4.45, 6.77, 4.97], [0.75, 6.73, 2.77], [9.35, 5.72, 4.47], [6.53, 3.56, 6.13], [3.89, 9.58, 3.6], [4.4, 1.35, 6.97], [6.0, 1.54, 9.03], [1.62, 7.12, 1.65], [7.36, 2.2, 9.28], [6.81, 2.28, 6.9], [5.38, 9.24, 3.9], [8.48, 9.63, 6.12], [2.55, 8.23, 1.9], [2.63, 1.19, 2.08], [4.07, 7.28, 6.35], [9.39, 0.95, 3.12], [2.8, 8.6, 3.2], [4.19, 4.34, 6.96], [7.07, 3.68, 9.46], [8.16, 4.42, 8.83], [9.67, 7.0, 4.89], [0.71, 7.51, 3.96], [8.63, 4.73, 5.41], [2.73, 4.43, 1.65], [9.94, 5.51, 3.07], [8.38, 1.62, 0.36], [3.41, 0.69, 4.59], [5.61, 0.22, 5.04], [3.74, 1.14, 3.12], [9.35, 4.58, 2.14], [7.37, 4.27, 5.18], [9.38, 4.26, 6.65], [3.3, 2.75, 9.27], [3.75, 6.01, 4.1], [5.33, 4.09, 6.43], [0.87, 1.86, 0.29], [8.03, 2.2, 7.87], [1.77, 5.83, 6.83], [0.63, 5.61, 9.52], [8.2, 3.87, 2.45], [2.22, 8.87, 5.46], [1.82, 5.19, 5.58], [5.67, 1.72, 7.62], [8.62, 3.6, 7.73], [5.86, 4.14, 9.79], [4.51, 0.87, 5.54]], "N": [[8.27, 6.71, 0.53], [5.06, 9.62, 0.92], [8.98, 6.96, 7.69], [3.54, 6.08, 9.23], [7.42, 8.84, 1.72], [5.36, 6.43, 1.32], [0.43, 0.31, 7.87], [5.13, 8.94, 8.17], [7.68, 9.39, 8.98], [0.07, 8.94, 0.27], [6.85, 7.49, 5.99], [2.72, 9.67, 9.27], [1.22, 2.95, 4.01], [6.93, 6.49, 3.31], [6.57, 1.47, 2.56], [1.72, 2.61, 6.82], [5.39, 4.01, 2.97], [6.23, 6.58, 8.52]], "Si": [[8.48, 9.64, 0.53], [8.67, 0.33, 7.79], [5.11, 2.37, 2.43], [6.9, 4.7, 3.48], [7.12, 0.83, 5.69], [9.55, 4.29, 0.33], [3.32, 9.64, 0.93], [3.37, 5.93, 7.49], [8.17, 2.0, 2.23], [7.87, 6.29, 8.83], [6.99, 7.11, 1.69], [1.71, 4.37, 3.2], [4.38, 5.32, 2.44], [5.99, 9.72, 9.37], [4.86, 2.65, 0.08], [5.2, 5.84, 9.69], [8.55, 7.79, 6.21], [6.03, 7.47, 4.48], [0.97, 1.13, 6.43], [3.25, 2.8, 7.52], [0.02, 7.21, 0.44], [3.65, 9.66, 7.78], [9.14, 1.01, 4.92], [0.93, 3.58, 5.66], [2.44, 2.65, 0.83], [0.26, 5.71, 7.67], [2.26, 5.71, 0.38], [1.07, 0.17, 9.44], [6.13, 9.81, 2.31], [1.17, 1.29, 3.34], [5.68, 7.62, 7.25]]}}, "density": {"method": "It's an input.", "g_per_cm3": 2.9}, "pressure": {"method": "The static pressure at that density, in r²SCAN+rVV10 by our DFT code.", "known_error": "It was within 1.5 GPa of VASP's in 19 films. It depends on the quench, and isn't a prediction of a deposited film's stress.", "gpa": 3.1}, "thermal_conductivity": {"method": "Calculated by the harmonic theory of Allen and Feldman, in r²SCAN+rVV10 without spin, by our plane-wave PAW DFT code. That relaxed the cell's atoms again at its volume, to 0.003 eV/Å, and found its force constants by perturbation theory, at 500 eV and the k-point (¼, ¼, ¼). They were interpolated to 4×4×4 wavevectors, with the long-ranged forces of the Born charges. A mode's diffusivity sums its couplings to the others by the heat flux, and we gave that sum's delta function a Gaussian's standard deviation of 2.1 meV, which is four spacings of the lower half of the modes. The modes have Bose–Einstein statistics, and the structure is frozen at every temperature. Anharmonicity, the long free paths of sound waves, any electrons' heat and a film's interfaces are left out.", "known_error": "It failed its check, and can read far too low. For 17 films of silicon nitride, silicon and carbon at room temperature, it gave a median 0.7 of the measured value, and 0.4 to 1.0 for eight in ten. It told them apart no better than one constant does. Hydrogenated silicon came out at a third of the measured value, and a bulk diamond-like carbon at under a tenth. Three carbon films read 0.8 to 1.5 at room temperature, and 0.4 to 0.9 at 100 K.", "cautions": ["Some of these results are doubtful; see the notes after them."], "at_300_k_w_per_m_k": 1.42, "along_x_y_and_z_at_300_k_w_per_m_k": [1.62, 1.26, 1.39], "by_temperature_w_per_m_k": {"100 K": 0.507, "150 K": 0.84, "200 K": 1.1, "250 K": 1.29, "300 K": 1.42, "400 K": 1.6, "500 K": 1.71, "600 K": 1.77}, "notes_on_the_results": {"cautions": ["In this cell, halving or doubling the Gaussian changes the value at 300 K by 10%.", "In this cell, halving or doubling the Gaussian changes the value at 100 K by 26%."]}}, "dielectric_response": {"method": "Perturbation theory in r²SCAN+rVV10 by our DFT code, on a shifted 2×2×2 mesh, with the ions' part from the harmonic modes at Γ. One soft mode can dominate that part in a cell.", "known_error": "These weren't checked against measurements, and defect levels in a quenched cell's gap can inflate them. In 16 cells the electronic constant was a median 7% above that of a method in VASP, and the static one 11%.", "electronic_dielectric_constant": 8.49, "static_dielectric_constant": 12.6, "mean_born_charges_e": {"C": -0.92, "N": -2.87, "Si": 3.18}}, "run_times": ["r²SCAN+rVV10 relaxation, perturbation theory with a field and Allen–Feldman sums in our DFT code (100 atoms): 543 s on 16 vCPUs (AMD EPYC)."]}